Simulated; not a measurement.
{"formula": "Rb3Sc3US8", "space_group": "R-3m", "property": "relaxed structure and formation energy", "method": {"name": "r²SCAN+rVV10", "program": "dft", "known_error": "On compounds of Pa to Cm in our tests, with or without rVV10, it missed over 50 measured formation enthalpies by 0.07 to 0.08 eV per atom and 147 volumes by 2.2% on average. Its competing phases and elements may have used any of our builds. Put on one zero, their energies agreed within 0.13 meV per atom in nine of ten, but about one magnetic run in fifty ended in another state."}, "notes": ["A learned potential took the relaxation's first steps, and DFT finished it. No distortion of lower symmetry was looked for, except any that an order of spins or orbitals brings, so the crystal may be unstable against one.", "The values with spin–orbit coupling rest on a further run, with no atom moved and the spins started along c. All the others leave it out. With Pa to Cm we haven't tested the coupling's effect on the formation energy against measurement, and it can differ much between functionals and between programs.", "The hull is built from a list of measured and predicted phases of these elements, in the same method. Most of those were relaxed by a learned potential and then loosely by DFT, which in a few left the potential's cell as it was.", "In our tests the cohesive energies of 22 transition metals missed by 0.4 eV per atom on average, and a compound carries its elements' errors in proportion.", "In our tests the cohesive energies of Th to Cm missed by up to 1 eV per atom.", "A label such as S1 counts that element's sites, in the structure's order.", "The formation energy is relative to bcc Rb, hcp Sc (ferromagnetic in r²SCAN+rVV10, unlike the real metal; the moments lower that metal by about 40 meV per Sc atom), α-U and orthorhombic S₈.", "Our list of phases has no other structure of this formula, so none was compared.", "A partly filled 5f shell has several states in r²SCAN, and a calculation can end in one that is up to 0.1 eV per atom above the lowest, with another gap and another ranking of the magnetic orders.", "The moments on uranium are the spins alone, without the orbital moment, which opposes the spin and is usually as large or larger. The real moments on uranium, and their order, may be quite different, or they may vanish.", "Uranium has no stable isotope, so this crystal is radioactive.", "Its gap is called direct or indirect in the zone of the magnetic cell, which is twice as large as the crystal's primitive cell and folds its bands. r²SCAN puts the filled 5f levels of uranium too high and the empty ones too low, so the real gap may be much wider than r²SCAN's.", "r²SCAN+rVV10 can choose the wrong magnetic order, or give one to a crystal that really has none."], "caution": "Some of these results are doubtful; see the notes after them.", "structure": {"cell": {"a": 7.686, "c": 22.988}, "sites": [["Rb", "9d", 0.5, 0, 0.5], ["Sc", "9e", 0.5, 0, 0], ["U", "3a", 0, 0, 0], ["S", "6c", 0, 0, 0.2726], ["S", "18h", 0.161, 0.839, 0.6046]], "relaxed_in": "r²SCAN+rVV10", "before_relaxation": {"source": "a calculated one from the Alexandria database", "space_group": "R-3m", "cell": {"a": 7.722, "c": 23.297}, "sites": [["Rb", "9d", 0.5, 0, 0.5], ["Sc", "9e", 0.5, 0, 0], ["U", "3a", 0, 0, 0], ["S", "6c", 0, 0, 0.2731], ["S", "18h", 0.1627, 0.8373, 0.6056]]}}, "values": {"formation_energy_eV_per_atom": -1.979, "energy_above_hull_meV_per_atom": 4, "cohesive_energy_eV_per_atom": 5.03, "band_gap_eV": 0.82, "gap_is_direct": false, "least_direct_gap_eV": 0.9, "density_g_per_cm3": 3.75, "volume_Å3_per_atom": 26.13, "magnetic_order": "antiferromagnetic", "kind_of_order_is_decided_in_this_method": true, "net_moment_μB_per_formula_unit": 0.0, "formation_energy_with_spin_orbit_eV_per_atom": -1.981, "band_gap_with_spin_orbit_eV": 0.73, "dimensions_of_bonding": 3, "is_polar": false, "nearest_neighbours_Å": {"Sc–S": 2.61, "U–S": 2.7, "Rb–S": 3.29}, "neighbours": {"Rb": "6 S (2 at 3.29 and 4 at 3.30 Å)", "Sc": "6 S (4 at 2.61 and 2 at 2.62 Å) [ScS₆ octahedron, angles 85 to 95°]", "U": "6 S at 2.70 Å [US₆ octahedron, angles 85 to 95°]", "S1": "3 Sc at 2.62 Å and 3 Rb at 3.29 Å", "S2": "2 Sc at 2.61 Å, 1 U at 2.70 Å and 2 Rb at 3.30 Å"}, "shortest_distances_of_other_pairs_Å": {"Rb–Rb": 3.84, "Sc–Sc": 3.84, "Sc–U": 3.84}, "lowest_mixture_of_other_formulas": [{"formula": "Rb2Sc2US6", "space_group": "C2/m", "share_of_atoms": 0.733, "formation_energy_eV_per_atom": -1.969, "structure_is_from": "Alexandria"}, {"formula": "RbScS2", "space_group": "R-3m", "share_of_atoms": 0.267, "formation_energy_eV_per_atom": -2.024}], "energy_above_that_mixture_meV_per_atom": 4}, "notes_on_the_results": {"notes": ["Through its 6 S, Sc shares edges with 4 Sc and 2 U. Through its 6 S, U shares edges with 6 Sc. That count leaves out Rb.", "The relaxed crystal is itself among the listed phases, one from Alexandria.", "A distortion to a lower symmetry strains the crystal by up to 0.3%, which is averaged out in the structure that is given."]}, "run_times": {"relaxation_and_ground_state": ["The learned potential PET-OMat, first guess at the structure, which DFT may not use (15 atoms): 10 s on 4 vCPUs (AMD EPYC).", "r²SCAN+rVV10 single point, 3 runs (15 atoms): from 15 s (108 k-points, light settings) to 18 s (50 k-points, spin-polarised, light settings) on 4 vCPUs (Intel Xeon), summing to 49 s.", "r²SCAN+rVV10 single point, 13 runs (spin-polarised): from 9 s (15 atoms, 36 k-points, light settings) to 2.4 min (30 atoms, 75 k-points) on 16 vCPUs (Intel Xeon), summing to 8.6 min.", "r²SCAN+rVV10 relaxation, 4 runs (spin-polarised): from 78 s (15 atoms, 100 k-points, 5 steps) to 8.4 min (30 atoms, 60 k-points, 4 steps) on 16 vCPUs, summing to 21 min.", "r²SCAN+rVV10 relaxation, 2 runs (30 atoms, 24 k-points, spin-polarised): 22 min (7 steps) and 25 min (6 steps) on 32 vCPUs (Intel Xeon).", "r²SCAN+rVV10 single point, 6 runs (spin-polarised): from 15 s (30 atoms, 49 k-points, light settings) to 14 min (30 atoms, 60 k-points) on 16 vCPUs, summing to 17 min.", "r²SCAN+rVV10 single point (30 atoms, 120 k-points, spin-polarised): 7.5 min on 32 vCPUs (AMD EPYC).", "r²SCAN+rVV10 relaxation, with its SCF unconverged (30 atoms, 24 k-points, spin-polarised): 8.9 min on 16 vCPUs (Intel Xeon).", "r²SCAN+rVV10 single point with band energies, 3 runs (30 atoms, spin-polarised): from 69 s (18 k-points, bands at 12 k-points) to 3.5 min (75 k-points, bands at 77 k-points) on 16 vCPUs, summing to 6.0 min.", "r²SCAN+rVV10+SOC single point with band energies (30 atoms, 18 k-points, bands at 12 k-points): 2.1 min on 16 vCPUs (AMD EPYC).", "Together these used 46 vCPU-hours."]}}